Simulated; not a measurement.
{"formula": "CsRbK2Sb2O5", "space_group": "Cm", "property": "effective masses", "method": {"name": "r²SCAN without spin–orbit coupling or phonons, as the bare bands' conductivity masses, averaged over each edge's carriers at 300 K", "program": "The DFT code and BoltzTraP2 26.3.1", "known_error": "We have no test on bands as narrow as its holes', whose masses depend strongly on the functional, and whose real carriers often hop as small polarons, while in our tests the electrons' masses of 12 semiconductors were 8% off HSE06's."}, "notes": ["A carrier's mass is the harmonic mean over directions.", "The distance to the next band is the least at one k-point, among the states within 0.1 eV of the edge.", "Spin–orbit coupling on its heavy atoms can change the masses markedly.", "Coordinates of k are in the reciprocal axes of the conventional cell.", "The remaining notes are on the crystal's structure and ground state.", "The gap in r²SCAN is typically 20 to 30% too narrow, by our tests."], "values": {"electron_mass_mₑ": 1.8, "electron_masses_by_direction_mₑ": {"along b": 1.4, "at 4° from the normal to the ab plane": 2.0, "at 4° from a": 2.3}, "electron_density_of_states_mass_mₑ": 4.2, "effective_density_of_conduction_states_at_300_K_per_cm3": 2.2e+20, "conduction_bottom_at": "near k = (0, 0.25, 0.5)", "distance_to_the_next_conduction_band_eV": 0.07, "hole_mass_mₑ": 3.9, "hole_masses_by_direction_mₑ": {"at 4° from [10−1]": 2.3, "at 11° from [101]": 4.4, "along b": 10}, "hole_density_of_states_mass_mₑ": 4.2, "effective_density_of_valence_states_at_300_K_per_cm3": 2.1e+20, "valence_top_at": "Γ", "distance_to_the_next_valence_band_eV": 0.38}, "structure": {"cell": {"a": 10.057, "b": 6.654, "c": 7.76, "beta": 98.2}, "sites": [["Cs", "2a", 0, 0, 0], ["Rb", "2a", 0.3271, 0, 0.3627], ["K", "2a", 0.6603, 0, 0.6504], ["K", "2a", 0.9942, 0, 0.5064], ["Sb", "2a", 0.3595, 0, 0.8407], ["Sb", "2a", 0.6577, 0, 0.2005], ["O", "2a", 0.5526, 0, 0.959], ["O", "4b", 0.0789, 0.2804, 0.3083], ["O", "4b", 0.3764, 0.2221, 0.6888]], "relaxed_in": "r²SCAN", "starting_structure": "a calculated one from the Open Quantum Materials Database"}, "ground_state": {"method": "r²SCAN", "program": "dft", "energy_above_hull_meV_per_atom": 18, "magnetic_order": "none"}, "run_times": {"this_property": ["r²SCAN single point with band energies, 2 runs (11 atoms, 36 k-points): 14 s (bands at 1 k-point) and 41 s (bands at 57 k-points) on 4 vCPUs (Intel Xeon).", "r²SCAN single point with band energies, 4 runs (11 atoms, 36 k-points): from 14 s (bands at 260 k-points) to 31 s (bands at 320 k-points) on 16 vCPUs, summing to 84 s.", "BoltzTraP2, band interpolation and Boltzmann transport (11 atoms, 4 bands, 575 irreducible k-points): 6 s on 4 vCPUs (AMD EPYC).", "Together these used 26 vCPU-minutes."]}}